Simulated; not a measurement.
{"property": "charge levels of a point defect", "host": "β-Si₃N₄", "formula": "Si3N4", "space_group": "P6_3/m", "defect": "B on a site of Si", "symbol": "B_Si", "method": "The defects' values and the gaps are calculated by DFT, and not measured. The main ones are the hybrid HSE06's, with PBE0's and r²SCAN's beside them where those were obtained. The program is the DFT code, a plane-wave PAW code, at 420 eV, with one mean-value k-point in each supercell. In every functional the cell is held at r²SCAN's lattice, and the host's sites and the distances between them are r²SCAN's. At each charge r²SCAN relaxed many starts in the small cell (sites, bonds made or broken, spins and random moves), and the best of those in the main cell. HSE06 then relaxed the best few at the charges that might be stable, with further starts where a carrier might settle on one atom. PBE0, whose gap is wider, relaxed HSE06's lowest states again. Charged cells have Kumagai and Oba's correction (Phys. Rev. B 89, 195205), by our own code, with the static permittivity. Band edges are the perfect crystal's in the same functional, a hybrid's from a coarse mesh plus r²SCAN's change to a fine one, and they aren't shifted to the measured gap. As a check of the size, r²SCAN's lowest structures were relaxed again in the large cell. There is no spin–orbit coupling, dispersion term or vibrational energy. Each run's spin is collinear and fixed. Open shells with no net spin were tried only on dangling bonds in a covalent crystal, or where some moments had turned over by themselves. Holes on separate anions were mostly tried only with parallel spins, so their net spin is undecided.", "known_error": "Against 60 measured levels of pairs, most of them in Si and none a deep one in an oxide, this method's HSE06 missed by 0.09 eV on average and by at most 0.42, so close levels or spins may be in the wrong order, and 14 of the 60 came out metastable or at or beyond a band's edge. Against 18 measured binding energies HSE06 missed by 0.21 eV on average and by at most 0.74, nearly always binding too strongly. Other functionals' values weren't checked against measurements. Levels in wide-gap oxides and nitrides are probably less sure, since they move with the share of exact exchange. The large cell moved about 95% of r²SCAN's levels and bindings by 0.09 eV or less, though it tends to move a layered host's further. Searching 61 defects again, with three times the random moves, found a lower state in HSE06 for 5 of them, by 0.2 to 0.5 eV, and at 7 of 183 stable charges.", "definitions": "Each charge has the lowest sites, shape and spin that were found for it, so a level may join states on unlike sites. Levels are thermodynamic. Stable charges, structures and unlabelled values are HSE06's. A level at or just beyond an edge is of a localised state, and may lie inside the real gap, above all where HSE06's is too narrow. Another functional's values are for the same charges, from its own valence band, and may lie outside its own gap. They're left out where no such state was obtained in it, or its lowest isn't counted. A state isn't counted if a carrier has over 30% of its weight spread on the far half of the atoms, so shallow, hydrogen-like levels are missing, and such a donor or acceptor shows as charged across the gap. Nor is one in which the host breaks down at an extreme charge, by joining its anions with more holes than the parts bring or by further atoms leaving their sites, though most that have a milder charge's shape do count, as do most pairs with v_O at +2. Such states weren't searched in full. A state's energy is its cell's less the perfect cell's, with its electrons exchanged at the valence band's top and no reservoir for its atoms. Its nearest atoms are in Å from its middle. An atom's moment is the spin in its share of the cell, which can be a neighbour's dangling bond's. A small v is a vacancy.", "notes_with_values_in_HSE06_unless_they_name_another_method": [], "band_gap_eV": {"HSE06": 5.78, "PBE0": 6.54, "r2SCAN": 4.99}, "stable_charges_in_HSE06": [0, -1], "charge_transition_levels": [{"transition": "(0/-1)", "above_valence_band_eV": {"HSE06": 0.81, "PBE0": 1.18, "r2SCAN": 0.34, "r2SCAN_in_the_large_cell": 0.33}, "below_conduction_band_in_HSE06_eV": 4.97}], "states": [{"method": "HSE06", "charge": 1, "stable_for_fermi_levels_eV": null, "net_spin_μB": 2, "structure": "One B lies 0.65 Å from a 4-fold site of Si, with 3 N at 1.47 to 1.50 Å. Its largest moments, in μB, are 1.41 on N.", "energy_eV": {"HSE06": 483.679}, "of_which_Kumagai_Oba_correction_eV": 0.131}, {"method": "HSE06", "charge": 0, "stable_for_fermi_levels_eV": [0.0, 0.81], "net_spin_μB": 1, "structure": "One B lies on a 4-fold site of Si, with 4 N at 1.57 to 1.74 Å. Its largest moments, in μB, are 0.73 on N.", "energy_eV": {"HSE06": 483.447}, "of_which_Kumagai_Oba_correction_eV": 0, "nearest_atoms": ["B 0.00 0.00 0.00", "N -0.27 1.55 0.00", "N 0.69 -0.49 -1.33", "N 0.69 -0.48 1.33", "N -1.58 -0.72 0.00"], "next_state_found": {"method": "HSE06", "higher_by_eV": {"HSE06": 0.44}, "net_spin_μB": 1, "structure": "One B lies on a 4-fold site of Si, with 4 N at 1.56 to 1.71 Å. Its largest moments, in μB, are 0.61 on N."}}, {"method": "HSE06", "charge": -1, "stable_for_fermi_levels_eV": [0.81, 5.78], "net_spin_μB": 0, "structure": "One B lies on a 4-fold site of Si, with 4 N at 1.60 to 1.62 Å.", "energy_eV": {"HSE06": 484.254}, "of_which_Kumagai_Oba_correction_eV": 0.275, "nearest_atoms": ["B 0.00 0.00 0.00", "N -1.46 -0.65 0.00", "N -0.18 1.61 0.00", "N 0.79 -0.43 1.35", "N 0.79 -0.43 -1.35"]}, {"method": "HSE06", "charge": -2, "stable_for_fermi_levels_eV": null, "net_spin_μB": 1, "structure": "One B lies on a 4-fold site of Si, with 4 N at 1.55 to 1.62 Å. Its largest moments, in μB, are 0.22 on Si.", "energy_eV": {"HSE06": 490.427}, "of_which_Kumagai_Oba_correction_eV": 0.924}, {"method": "HSE06", "charge": -3, "stable_for_fermi_levels_eV": null, "net_spin_μB": 0, "structure": "One B lies on a 4-fold site of Si, with 4 N at 1.49 to 1.62 Å. Of the host's other atoms, these have drawn together: Si–Si from 3.05 to 2.44 Å and Si–Si from 3.05 to 2.55 Å.", "energy_eV": {"HSE06": 495.939}, "of_which_Kumagai_Oba_correction_eV": 1.993}, {"method": "HSE06", "charge": -4, "stable_for_fermi_levels_eV": null, "net_spin_μB": 1, "structure": "One B lies on a 4-fold site of Si, with 4 N at 1.49 to 1.62 Å. Of the host's other atoms, these have drawn together: Si–Si from 3.05 to 2.44 Å and Si–Si from 3.05 to 2.56 Å. Its largest moments, in μB, are 0.23 on Si and 0.23 on Si.", "energy_eV": {"HSE06": 502.94}, "of_which_Kumagai_Oba_correction_eV": 3.312}], "search": {"charges_tried": [-5, -4, -3, -2, -1, 0, 1, 2, 3], "r2SCAN_relaxations_in_the_small_cell": 515, "r2SCAN_relaxations_in_the_main_cell": 41, "HSE06_relaxations": 20}, "host_crystal": {"lattice": "relaxed in r²SCAN", "primitive_cell_Å": ["0.0000 0.0000 -2.9056", "3.8027 -6.5865 0.0000", "-7.6055 0.0000 0.0000"], "atoms_Å": ["Si -4.0126 -3.9121 -2.1792", "Si 0.2099 -2.6744 -0.7264", "Si 1.3817 -5.4311 -0.7264", "Si -5.1844 -1.1554 -2.1792", "Si -2.2112 -1.5190 -2.1792", "Si -1.5916 -5.0676 -0.7264", "N -3.8027 -2.1955 -2.1792", "N 0.0000 -4.3910 -0.7264", "N -2.4278 -4.6168 -2.1792", "N -1.3750 -1.9697 -0.7264", "N -4.8211 -4.4109 -0.7264", "N 1.0184 -2.1756 -2.1792", "N 1.4094 -6.3806 -2.1792", "N -5.2121 -0.2059 -0.7264"], "static_permittivity_in_r2SCAN_xx_yy_zz": [7.7, 7.7, 7.7], "supercells": {"small": {"atoms": 84, "nearest_image_Å": 9.6}, "main": {"atoms": 168, "nearest_image_Å": 13.2, "matrix": [[0, 2, 1], [0, 1, -1], [-4, -1, 0]], "k_point": [0.105, -0.188, -0.292]}, "large": {"atoms": 336, "nearest_image_Å": 16.3}}}, "run_times": ["search of many r²SCAN relaxations, four at a time, in the small cell, 9 runs (84 atoms): 308 to 1,539 s each on 16 vCPUs (AMD EPYC).", "r²SCAN relaxation, in the main cell, 42 runs: 46 to 192 s each on 8 vCPUs (AMD EPYC).", "HSE06 band edges, in the primitive cell (14 atoms): 13 s on 32 vCPUs (AMD EPYC).", "r²SCAN band edges, in the primitive cell, 2 runs (14 atoms): 4 to 16 s each on 32 vCPUs (AMD EPYC).", "HSE06 relaxation, in the main cell, 21 runs: 5 to 15 s each on one H100.", "r²SCAN relaxation, in the large cell: 35 s on 32 vCPUs (AMD EPYC).", "r²SCAN relaxation, in the large cell, 5 runs: 5 to 15 s each on one H100.", "PBE0 relaxation, in the main cell, 6 runs: 5 to 9 s each on one H100.", "PBE0 band edges, in the primitive cell (14 atoms): 11 s on 32 vCPUs (AMD EPYC)."]}